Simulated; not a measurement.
{"formula": "B3AsO6", "space_group": "C2", "property": "band gap", "method": {"name": "HSE06, without phonons or spin–orbit coupling, but for the values that name the coupling", "program": "dft"}, "notes": ["Coordinates of k are in the reciprocal axes of the conventional cell."], "structure": {"cell": {"a": 6.969, "b": 5.096, "c": 6.286, "beta": 105.82}, "sites": [["B", "2a", 0, 0, 0], ["B", "4c", 0.2457, 0.8395, 0.797], ["As", "2b", 0, 0.2132, 0.5], ["O", "4c", 0.0913, 0.1767, 0.1933], ["O", "4c", 0.1522, 0.8361, 0.9561], ["O", "4c", 0.1929, 0.9848, 0.6058]], "relaxed_in": "r²SCAN", "starting_structure": "a calculated one from the Alexandria database"}, "values": {"band_gap_eV": 6.15, "gap_type": "indirect", "valence_top_at": "zone-boundary point k = (1, 0, −0.5)", "conduction_bottom_at": "zone-boundary point k = (0, 0, 0.5)", "least_direct_gap_eV": 6.47, "least_direct_gap_at": "zone-boundary point k = (0, 0, 0.5)", "band_gap_with_spin_orbit_eV": 6.14}, "ground_state": {"method": "r²SCAN", "program": "dft", "energy_above_hull_meV_per_atom": 8, "band_gap_eV": 5.14, "magnetic_order": "none"}, "notes_on_the_results": {"notes": ["The gap with spin–orbit coupling is HSE06's, less the 0.01 eV that the coupling takes from the gap in r²SCAN on this structure."], "on_the_method": {"known_error": "In our tests on 19 crystals other than halides to which it gave over 6 eV, HSE06 missed the measured gap, mostly an edge of absorption, by 0.65 eV on average, and was usually too narrow."}}, "run_times": {"this_property": ["HSE06 single point with band energies (10 atoms, 48 k-points, bands at 4 k-points): 9 s on 16 vCPUs (AMD EPYC).", "r²SCAN+SOC single point with band energies (10 atoms, 96 k-points, with a search for the band edges over many further k-points): 18 s on 16 vCPUs (AMD EPYC).", "Together these used 7.2 vCPU-minutes.", "Of these, the runs added for a study of the band edges with spin–orbit coupling (methods run: r²SCAN+SOC) used 4.8 vCPU-minutes.", "A calculation may also rest on runs that weren't added for it."]}}